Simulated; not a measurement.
{"formula": "CuNiS2", "space_group": "Cmc2_1", "property": "relaxed structure and formation energy", "method": {"name": "r²SCAN", "program": "dft", "known_error": "On magnetic metals in our tests, it missed measured formation enthalpies by 0.08 eV per atom and volumes by 2% on average. Its competing phases and elements may have used one too. Put on one zero, their energies agreed within 0.13 meV per atom in nine of ten, but about one magnetic run in fifty ended in another state."}, "notes": ["A learned potential took the relaxation's first steps, and DFT finished it. No distortion of lower symmetry was looked for, except any that an order of spins or orbitals brings, so the crystal may be unstable against one.", "The hull is built from a list of measured and predicted phases of these elements, in the same method. Most of those were relaxed by a learned potential and then loosely by DFT, which in a few left the potential's cell as it was.", "In our tests the cohesive energies of 22 transition metals missed by 0.4 eV per atom on average, and a compound carries its elements' errors in proportion.", "A label such as S1 counts that element's sites, in the structure's order.", "The formation energy is relative to fcc Cu, ferromagnetic fcc Ni and orthorhombic S₈.", "Our list of phases has no other structure of this formula, so none was compared."], "caution": "Some of these results are doubtful; see the notes after them.", "values": {"formation_energy_eV_per_atom": -0.374, "energy_above_hull_meV_per_atom": 20, "cohesive_energy_eV_per_atom": 3.99, "band_gap_eV": 0.0, "states_at_fermi_level_per_eV_per_atom": 0.14, "unenhanced_sommerfeld_coefficient_mJ_per_K2_per_mol_of_atoms": 0.32, "density_g_per_cm3": 4.73, "volume_Å3_per_atom": 16.34, "magnetic_order": "antiferromagnetic", "kind_of_order_is_decided_in_this_method": true, "net_moment_μB_per_formula_unit": 0.0, "dimensions_of_bonding": 3, "is_polar": true, "nearest_neighbours_Å": {"Cu–S": 2.17, "Ni–S": 2.23}, "neighbours": {"Cu": "3 S (1 at 2.17 and 2 at 2.20 Å) [CuS₃ trigonal plane]", "Ni": "5 S (2 at 2.23, 2 at 2.25 and 1 at 2.31 Å) [NiS₅ square pyramid]", "S1": "2 Cu at 2.20 Å and 2 Ni at 2.25 Å", "S2": "1 Cu at 2.17 Å and 3 Ni (2 at 2.23 and 1 at 2.31 Å)"}, "shortest_distances_of_other_pairs_Å": {"Cu–Ni": 3.31, "Cu–Cu": 3.33, "Ni–Ni": 3.33}, "lowest_mixture_of_other_formulas": [{"formula": "Ni3S4", "space_group": "Fd-3m", "share_of_atoms": 0.583, "formation_energy_eV_per_atom": -0.484, "structure_is_from": "the Materials Project"}, {"formula": "Cu3S2", "space_group": "P-42_1m", "share_of_atoms": 0.417, "formation_energy_eV_per_atom": -0.267, "structure_is_by_analogy": true}], "energy_above_that_mixture_meV_per_atom": 20}, "structure": {"cell": {"a": 3.335, "b": 13.653, "c": 5.743}, "sites": [["Cu", "4a", 0, 0.0724, 0], ["Ni", "4a", 0, 0.3342, 0.0535], ["S", "4a", 0, 0.0813, 0.3833], ["S", "4a", 0, 0.2055, 0.7923]], "relaxed_in": "r²SCAN", "before_relaxation": {"source": "a calculated one from the Alexandria database", "space_group": "Cmc2_1", "cell": {"a": 3.368, "b": 13.756, "c": 5.721}, "sites": [["Cu", "4a", 0, 0.0712, 0], ["Ni", "4a", 0, 0.3328, 0.0554], ["S", "4a", 0, 0.0831, 0.3877], ["S", "4a", 0, 0.2054, 0.7933]]}}, "notes_on_the_results": {"notes": ["The states at the Fermi level are averaged over about 0.1 eV. Its bands overlap so little that this average may be what gives it most of them, so they and the Sommerfeld coefficient are only rough.", "Through its 3 S, Cu shares corners with 2 Cu (Cu–S–Cu 105°) and 7 Ni. Through its 5 S, Ni shares edges with 2 Ni, and corners with 7 Cu and 4 Ni (Ni–S–Ni 126°).", "The relaxed crystal is itself among the listed phases, one from Alexandria.", "DFT often gives a metal weak moments that the real one lacks, so this one's may not be real.", "Any gap is under 0.05 eV, as the valence and conduction bands touch or nearly do.", "Its bands, in r²SCAN, touch or overlap only slightly, and that functional can close a real gap."]}, "run_times": {"relaxation_and_ground_state": ["The learned potential PET-OMat, first guess at the structure, which DFT may not use (8 atoms): 8 s on 4 vCPUs (Intel Xeon).", "r²SCAN single point, 7 runs (8 atoms): from 15 s (80 k-points, spin-polarised) to 52 s (400 k-points, spin-polarised, light settings) on 4 vCPUs (AMD EPYC), summing to 3.7 min.", "r²SCAN single point, 14 runs (spin-polarised): from 22 s (16 atoms, 200 k-points, light settings) to 56 s (16 atoms, 192 k-points, light settings) on 16 vCPUs (AMD EPYC), summing to 9.0 min.", "r²SCAN relaxation, 5 runs (spin-polarised): from 23 s (8 atoms, 360 k-points, 5 steps) to 62 s (8 atoms, 360 k-points, 12 steps) on 16 vCPUs (AMD EPYC), summing to 3.6 min.", "r²SCAN single point with band energies, 2 runs (16 atoms, 400 k-points, spin-polarised): 56 s (bands at 39 k-points) and 1.8 min (bands at 250 k-points) on 16 vCPUs (AMD EPYC).", "Together these used 4.3 vCPU-hours."]}}